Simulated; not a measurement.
{"formula": "Ba3Fe2WO9", "space_group": "P-3m1", "property": "magnetic ground state among collinear orders", "method": {"name": "r²SCAN+U (U = 2.5 eV on Fe and 3 eV on W)", "program": "dft", "known_error": "On oxides and halides with a U in our tests, it told rightly whether a magnet has a net moment or is an antiferromagnet in 158 of 184, missed measured ordered moments by 0.3 μB on average, and gave an order to 10 of 11 that really have none. Its competing phases and elements may have used any of our builds. Put on one zero, their energies agreed within 0.13 meV per atom in nine of ten, but about one magnetic run in fifty ended in another state."}, "notes": ["The moments are spins alone, and a site's is that within a sphere whose radius is about 0.4 of its atom's shortest bond.", "A label such as O2 counts that element's sites, in the structure's order.", "The values with spin–orbit coupling rest on a further run, with no atom moved and the spins started along c. All the others leave it out.", "In our tests on oxides, the gap in r²SCAN with a U missed measured ones by 0.5 eV on average, and was about as often too wide as too narrow."], "caution": "Some of these results are doubtful; see the notes after them.", "structure": {"cell": {"a": 5.712, "c": 7.024}, "sites": [["Ba", "1a", 0, 0, 0], ["Ba", "2d", "1/3", "2/3", 0.3281], ["Fe", "2d", "1/3", "2/3", 0.8524], ["W", "1b", 0, 0, 0.5], ["O", "3e", 0.5, 0, 0], ["O", "6i", 0.1598, 0.8402, 0.6579]], "relaxed_in": "r²SCAN+U (U = 2.5 eV on Fe and 3 eV on W)", "starting_structure": "a calculated one from the Alexandria database"}, "values": {"magnetic_order": "antiferromagnetic", "kind_of_order_is_decided_in_this_method": true, "net_moment_μB_per_formula_unit": 0.0, "site_moments_μB": {"Fe": [3.87, -3.87], "O2": [0.04, -0.04]}, "with_spin_orbit": {"sizes_of_spin_moments_μB": {"Fe": 3.86}}, "without_it_on_the_same_k_points": {"sizes_of_spin_moments_μB": {"Fe": 3.87}}, "list_of_orders": [{"order": "the ground state's order (spins opposed in all of the Fe–Fe pairs at 3.93 Å and all at 5.91 Å)", "energy_meV_per_magnetic_atom": -220}, {"order": "spins opposed in all of the Fe–Fe pairs at 3.93 Å and none at 5.91 Å", "energy_meV_per_magnetic_atom": -215}, {"order": "spins opposed in 2/3 of the Fe–Fe pairs at 3.93 Å and 1/3 at 5.91 Å", "energy_meV_per_magnetic_atom": -155}, {"order": "spins opposed in 2/3 of the Fe–Fe pairs at 3.93 Å and 2/3 at 5.91 Å", "energy_meV_per_magnetic_atom": -149}, {"order": "parallel spins", "energy_meV_per_magnetic_atom": 0}]}, "ground_state": {"method": "r²SCAN+U", "program": "dft", "energy_above_hull_meV_per_atom": 0}, "notes_on_the_results": {"notes": ["By their coarse meshes of k-points, the list's energies can be several meV off.", "Spins are opposed in all of the Fe–Fe pairs at 3.90 Å. The spins form alternating (001) layers, 2.1 to 5.0 Å apart. The pairs that O bridges at over 140° are Fe–O–Fe at 3.90 Å (180°), all opposed.", "This is the lowest state found from nine collinear starts. The list's distances and energies, per Fe, are from rougher runs with fewer k-points, on the structure relaxed from parallel spins. With the two compared states relaxed and with the full k-points, this state lies 225 meV per Fe below parallel spins. The list leaves out further states, from −84 up."]}}